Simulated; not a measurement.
{"property": "formation energy and charge levels of a defect in a 2D semiconductor or insulator", "host": "monolayer MoSi₂N₄ (MoSi₂N₄ type (α₁))", "formula": "MoSi2N4", "defect": "an adatom of Au", "symbol": "Au_ad", "series": ["Adatoms on monolayer MoSi₂N₄, with what is put in changing", "Monolayers with Au as an adatom, with the host changing"], "method": "Plane-wave PAW DFT in our DFT code, on a free-standing monolayer that repeats only in its plane, with no symmetry and no vibrations. r²SCAN+rVV10 made 85 rough relaxations in a cell of 112 sites at one k-point, from different sites, remade bonds, random moves and net spins, and from the lowest neutral shapes among 120 relaxations in the learned potential PET-MAD and in another. r²SCAN+rVV10 relaxed the lowest few at each charge in the main cell of 252 sites at Γ, and HSE06, which has no dispersion here, relaxed the lowest few of those, and each charge's shape at the next. r²SCAN+rVV10 also tried HSE06's lowest. rev-vdW-DF2 relaxed only r²SCAN+rVV10's lowest, or failing that HSE06's. Each of these three functionals has its own lattice, which is held. Forces were brought under 0.025 eV/Å. The charges from −2 to +2 were tried. The screened hybrid is a single point on HSE06's structure. It is r²SCAN with a share of exact exchange that follows the sheet's calculated screening, from 10% at short range to 100% at long range. Spin–orbit coupling is only in the values that name it, which are single points with any moment along the normal. Each listed charge's lowest state in the main cell was tested by our DFT code's search for lower electronic states. A charged cell is corrected to a lone defect by our own form of the dielectric-slab correction (after Komsa and others, Phys. Rev. X 4, 031044), with r²SCAN+rVV10's static polarisabilities and the far atoms' potentials.", "lab_check_and_known_error": "This kind missed its lab check for levels, sites and ionisation energies, and passed it for the type of doping. The levels were measured by tunnelling in Mo and W dichalcogenides on substrates, while these sheets are free, and are themselves uncertain by 0.1 to 0.35 eV. With spin–orbit shifts added, HSE06's one-electron levels missed 21 measured depths by 0.30 eV on average (14% of the gap, against a mark of 10%), mostly by being shallower, and ordered 87% of clearly different pairs rightly. Its charge transition levels missed 12 by 0.29 eV (15%), the screened hybrid's by 0.27 (14%), and both ordered only 55% rightly. HSE06 had the measured type of doping in 24 of 26 cases, and the site, shape or spin in 10 of 14, some of them measured on thicker crystals, and two hosts' ionisation energies missed by 3% on average. Before doubtful measurements were set aside those were 25 of 29, 10 of 15 and, for three hosts, 6%. No formation energy was checked against a measurement. In r²SCAN+rVV10, and mostly in Mo and W dichalcogenides, a cell about twice as large moved formation energies and levels by 0.02 eV on average (under 1% of the mean energy or gap), though a shallow carrier's can move by 0.2. In that functional VASP repeated 49 formation energies to 0.02 eV on average (0.7% of their mean size), and 99 levels to under 0.01 eV (0.3% of the gap). In 59 cases from across this kind, a search with three times the starts found an HSE06 state that was over 0.1 eV lower (4% of a typical gap) at 10 of 195 charges, by up to 0.85 eV, though at none in a Mo or W dichalcogenide.", "definitions": "A defect counts as named while its guests stay near their sites and no other atom leaves its own by most of a bond. Other defects of the same atoms, such as swaps, weren't searched in full. Charge transition levels are thermodynamic, between the lowest shapes and spins found at each charge, and include the weakly screened energy of charging a sheet in vacuum. Of the band gaps, only the screened hybrid's and G₀W₀'s have that energy too, so a level just beyond another method's edge (a negative depth) can be inside a free sheet's gap. The screened hybrid's depths can be a few tenths of an eV too large, as its gap is mostly wider than G₀W₀'s and lacks spin–orbit coupling. A substrate or a dielectric would narrow the gap, and make donors and acceptors shallower. A carrier spreads over the cell if its mean weight on the outer half of the atoms is over 60% of that on all. A charge that is only such a carrier isn't counted, and a method that doesn't hold a charge has no value for its levels. A defect that is positive at mid-gap acts as a donor, and one that is negative as an acceptor, while a neutral one may still be a deep trap. There two charges are given where a level lies within 0.1 eV, and a neutral defect's spread carrier counts as given up. The screening length is 2π times the in-plane polarisability. One-electron levels are Kohn–Sham eigenvalues above that method's valence band, aligned by the far atoms with no charge correction. They're among the ten bands on either side of the last filled one, less those that spread over the cell. Without spin or spin–orbit coupling each holds two electrons. HSE06's solid reservoirs have r²SCAN+rVV10's cells, which are scaled to its own minimum unless they hold layers, chains or molecules. In a limit that is rich in one of the host's elements, the monolayer sets the other's, and no further compound is considered. A method in which the monolayer is unstable against its elements has no such limits. Heights count from the bent sheet, and nearest atoms are in Å from the defect's middle, with z along the normal. Moments are Hirshfeld's. A small v is a vacancy.", "notes": ["At the charge +2, r²SCAN+rVV10 didn't hold a further hole at the defect.", "At the charge -2, r²SCAN+rVV10 didn't hold a further electron at the defect.", "In HSE06 the charge +1 is stable over less than 0.15 eV, which is within the method's error."], "host_values": {"lattice_constants_Å": {"HSE06": [2.883], "r²SCAN+rVV10": [2.89], "rev-vdW-DF2": [2.903]}, "bonds_in_HSE06_Å": {"Si–N": [1.73, 1.74], "Mo–N": [2.07]}, "band_gap_eV": {"HSE06": 2.28, "screened hybrid": 2.85, "r²SCAN+rVV10": 1.9, "rev-vdW-DF2": 1.77, "r²SCAN+rVV10 with spin–orbit coupling": 1.9, "G₀W₀ from r²SCAN, on HSE06's structure": 2.65}, "valence_band_from_the_vacuum_eV": {"HSE06": -5.79, "screened hybrid": -6.03, "r²SCAN+rVV10": -5.47, "rev-vdW-DF2": -5.58, "r²SCAN+rVV10 with spin–orbit coupling": -5.47}, "static_screening_length_in_r²SCAN+rVV10_Å": 49.4, "formation_energy_eV_per_formula_unit": {"HSE06": -7.01, "r²SCAN+rVV10": -7.9, "rev-vdW-DF2": -7.17}}, "formation_energy_when_neutral_eV": {"from fcc Au": {"HSE06": 2.86, "r²SCAN+rVV10": 3.22, "rev-vdW-DF2": 2.94}}, "energy_released_as_the_free_neutral_atom_joins_the_sheet_eV": {"HSE06": 0.05, "r²SCAN+rVV10": 0.6, "rev-vdW-DF2": 0.43}, "charge_with_the_Fermi_level_at_mid_gap": {"HSE06": "0", "screened hybrid": "0", "r²SCAN+rVV10": "0", "rev-vdW-DF2": "0 or -1"}, "charges_stable_within_the_gap": {"HSE06": [1, 0, -1], "screened hybrid": [1, 0, -1]}, "charge_transition_levels": [{"transition": "(+1/0)", "from_the_vacuum_eV": {"HSE06": -5.68, "screened hybrid": -5.71, "r²SCAN+rVV10": -5.66, "rev-vdW-DF2": -5.69, "r²SCAN+rVV10 with spin–orbit coupling": -5.66}, "above_the_valence_band_eV": {"HSE06": 0.11, "screened hybrid": 0.32, "r²SCAN+rVV10": -0.19, "rev-vdW-DF2": -0.11, "r²SCAN+rVV10 with spin–orbit coupling": -0.19}, "below_the_conduction_band_eV": {"HSE06": 2.17, "screened hybrid": 2.53, "r²SCAN+rVV10": 2.1, "rev-vdW-DF2": 1.88, "r²SCAN+rVV10 with spin–orbit coupling": 2.09}}, {"transition": "(0/-1)", "from_the_vacuum_eV": {"HSE06": -4.3, "screened hybrid": -4.42, "r²SCAN+rVV10": -4.41, "rev-vdW-DF2": -4.72, "r²SCAN+rVV10 with spin–orbit coupling": -4.4}, "above_the_valence_band_eV": {"HSE06": 1.49, "screened hybrid": 1.61, "r²SCAN+rVV10": 1.06, "rev-vdW-DF2": 0.86, "r²SCAN+rVV10 with spin–orbit coupling": 1.07}, "below_the_conduction_band_eV": {"HSE06": 0.79, "screened hybrid": 1.24, "r²SCAN+rVV10": 0.84, "rev-vdW-DF2": 0.91, "r²SCAN+rVV10 with spin–orbit coupling": 0.83}}], "agreement_of_the_methods": "HSE06, r²SCAN+rVV10 and rev-vdW-DF2 agree on the sign of the formation energy from the elements, and span 0.36 eV, or 11% of the largest. HSE06, screened hybrid, r²SCAN+rVV10 and rev-vdW-DF2 agree on its charge at mid-gap, though a level lies close to there. From the vacuum, the 4 functionals' (+1/0) levels span 0.05 eV, or 2% of HSE06's gap. From the vacuum, the 4 functionals' (0/-1) levels span 0.42 eV, or 18% of HSE06's gap.", "states": [{"charge": 1, "method": "HSE06", "net_spin_μB": 0, "structure": "One Au lies 2.13 Å beyond the sheet's outer plane of atoms, in line with a site of N along the normal, with 1 N at 2.08 Å.", "Bader_charges_e": ["Au +0.51"], "one_electron_levels_in_the_gap_eV": {"HSE06": ["0.61: empty, 78% on Au, 18% on N"], "r²SCAN+rVV10 with spin–orbit coupling": ["0.22 (×2): empty"]}, "charge_correction_eV": 1.37, "nearest_atoms": ["Au 0.00 0.00 5.58", "N 0.00 -0.01 3.50", "Si 1.49 0.85 2.93", "Si -1.49 0.85 2.93", "Si 0.00 -1.73 2.93"]}, {"charge": 0, "method": "HSE06", "net_spin_μB": 1, "structure": "One Au lies 2.61 Å beyond the sheet's outer plane of atoms, in line with a site of N along the normal, with 1 N at 2.60 Å.", "largest_moments_μB": ["Au 0.85", "N 0.08"], "Bader_charges_e": ["Au -0.07"], "one_electron_levels_in_the_gap_eV": {"HSE06": ["0.42: up, filled, 82% on Au, 14% on N", "2.16: down, empty, 81% on Au, 15% on N"], "r²SCAN+rVV10 with spin–orbit coupling": ["0.50: filled"]}, "nearest_atoms": ["Au 0.00 0.00 6.07", "N 0.00 -0.02 3.47", "Si 1.45 0.82 2.97", "Si -1.45 0.82 2.97", "Si 0.00 -1.69 2.97"], "next_states_found": [{"higher_by_eV": {"HSE06": 0.61}, "net_spin_μB": 1, "structure": "One Si lies 1.12 Å outwards from a site of Si, with 3 N at 1.76 Å and 1 Au at 2.27 Å. From it, that site's other neighbours are 1 N at 2.99 Å. One Au lies 2.91 Å beyond the sheet's outer plane of atoms, in line with a site of Si along the normal, with 1 Si at 2.27 Å."}]}, {"charge": -1, "method": "HSE06", "net_spin_μB": 0, "structure": "One Si lies 1.04 Å outwards from a site of Si, with 3 N at 1.75 Å and 1 Au at 2.30 Å. From it, that site's other neighbours are 1 N at 2.85 Å. One Au lies 2.85 Å beyond the sheet's outer plane of atoms, in line with a site of Si along the normal, with 1 Si at 2.30 Å.", "Bader_charges_e": ["Si +3.01", "Au -0.67"], "one_electron_levels_in_the_gap_eV": {"HSE06": ["0.32: filled, 50% on Mo, 44% on N, 5% on Si"], "r²SCAN+rVV10 with spin–orbit coupling": ["0.31 (×2): filled"]}, "charge_correction_eV": 1.13, "nearest_atoms": ["Si 0.00 0.00 4.01", "Au 0.00 0.00 6.31", "N -1.46 -0.84 3.54", "N 0.00 1.69 3.54", "N 1.46 -0.84 3.54", "N 0.00 0.00 1.16", "Si 1.43 2.47 2.96", "Si 1.43 -2.47 2.96", "Si 2.86 0.00 2.96", "Si -1.43 -2.47 2.96", "Si -2.86 0.00 2.96", "Si -1.43 2.47 2.96"]}], "lowest_neutral_shapes_of_the_search": [{"method": "r²SCAN+rVV10, roughly, in the small cell", "above_the_lowest_eV": 0.0, "net_spin_μB": 1, "structure": "One Au lies 2.32 Å beyond the sheet's outer plane of atoms, in line with a site of N along the normal, with 1 N at 2.32 Å."}, {"method": "r²SCAN+rVV10, roughly, in the small cell", "above_the_lowest_eV": 0.42, "net_spin_μB": 1, "structure": "One Si lies 1.10 Å outwards from a site of Si, with 3 N at 1.76 Å and 1 Au at 2.25 Å. From it, that site's other neighbours are 1 N at 2.96 Å. One Au lies 2.87 Å beyond the sheet's outer plane of atoms, in line with a site of Si along the normal, with 1 Si at 2.25 Å."}], "run_times": ["r²SCAN+rVV10 single point in our DFT code (112 atoms): 21 s on 4 vCPUs (AMD EPYC).", "r²SCAN+rVV10 rough relaxations of the search, up to eight in turn, in our DFT code, 16 runs (113 atoms): 113 to 7,838 s each on 4 vCPUs (AMD EPYC 9755).", "relaxations with a learned potential, and not DFT (113 atoms): 11 s on one shared H100.", "relaxations with the learned potential PET-MAD, and not DFT (113 atoms): 258 s on 16 vCPUs (AMD EPYC).", "r²SCAN+rVV10 single point in our DFT code, 5 runs (252 to 253 atoms): 46 to 242 s each on 16 vCPUs (AMD EPYC, AMD EPYC 9755, Intel Xeon 6975P-C).", "r²SCAN+rVV10 relaxation in our DFT code, 6 runs (253 atoms): 156 to 373 s each on 16 vCPUs (AMD EPYC 9755).", "HSE06 single point in our DFT code (252 atoms): 15 s on one H200.", "HSE06 relaxation in our DFT code, 8 runs (253 atoms): 15 to 170 s each on one H100.", "r²SCAN+rVV10 relaxation in our DFT code, in which at least one calculation stopped for want of memory (253 atoms): 3,326 s on 16 vCPUs (Intel Xeon 6975P-C).", "r²SCAN+rVV10 relaxation in our DFT code (253 atoms): 191 s on one H100.", "HSE06 search for a lower electronic state in our DFT code, 3 runs (253 atoms): 50 to 77 s each on one H100.", "r²SCAN+rVV10 search for a lower electronic state in our DFT code, 3 runs (253 atoms): 518 to 1,138 s each on 16 vCPUs (AMD EPYC 9755, Intel Xeon Platinum 8488C).", "screened hybrid single point in our DFT code (252 atoms): 31 s on one H200.", "screened hybrid single point with a search for a lower electronic state in our DFT code, 3 runs (253 atoms): 61 to 151 s each on one H100.", "rev-vdW-DF2 single point in our DFT code (252 atoms): 52 s on 16 vCPUs (AMD EPYC).", "rev-vdW-DF2 relaxation with a search for a lower electronic state in our DFT code, 3 runs (253 atoms): 169 to 501 s each on 16 vCPUs (AMD EPYC 9755, Intel Xeon Platinum 8488C).", "r²SCAN+rVV10 spin–orbit single point in our DFT code (252 atoms): 25 s on one H200.", "r²SCAN+rVV10 spin–orbit single point with a search for a lower electronic state in our DFT code, 3 runs (253 atoms): 27 to 42 s each on one H100."]}